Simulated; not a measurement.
{"formula": "Y4Co3", "space_group": "P-3", "property": "electric field gradients and quadrupole couplings", "method": {"name": "r²SCAN", "program": "dft", "known_error": "In our tests on 74 crystals, none a known magnet or with a U, 83 quadrupole couplings lay typically 10% from the measured ones, but small ones can be far off, and in four salts with nearly degenerate d orbitals Fe's Mössbauer splittings were mostly 1.6 to 3 times too large."}, "notes": ["The gradients are for atoms at rest. Vzz is the tensor's principal value of largest size. A coupling is the size of eQVzz/h, for the isotope's tabulated quadrupole moment Q (Stone, IAEA, INDC(NDS)-0833, 2021). A site's number counts its element's sites in the structure's order.", "The gradients are those of the magnetic state, whose order, uneven filling of the orbitals or slight distortion can give a site a gradient or an asymmetry that the structure's symmetry forbids. Where it makes a site's atoms differ, the largest is given. An NQR line leaves out the hyperfine field of that order, which would split it.", "The remaining notes are on the crystal's structure and ground state.", "r²SCAN puts the magnetic metals Cr, Fe and Co too low in energy beside many of their compounds, so one that has been made can seem unstable, most of all where that element is among its competing phases.", "r²SCAN can give a metal moments that are too large, or that the real one lacks, and can choose the wrong order."], "caution": "Some of these results are doubtful; see the notes after them.", "structure": {"cell": {"a": 11.178, "c": 4.276}, "sites": [["Y", "6g", 0.0164, 0.2409, 0.2495], ["Y", "6g", 0.1323, 0.6199, 0.2446], ["Co", "1a", 0, 0, 0], ["Co", "2d", "1/3", "2/3", 0.7367], ["Co", "6g", 0.1602, 0.4464, 0.7477]], "relaxed_in": "r²SCAN", "starting_structure": "a calculated one from the Materials Project"}, "values": {"sites": {"Y1": {"Vzz_1e21_V_per_m2": 5.32, "asymmetry": 0.65}, "Y2": {"Vzz_1e21_V_per_m2": -1.82, "asymmetry": 0.87}, "Co1": {"Vzz_1e21_V_per_m2": -1.08, "asymmetry": 0.0, "Vzz_axis": "along c", "isotope": "59Co", "quadrupole_coupling_size_MHz": 10.9, "highest_NQR_line_MHz": 2.34}, "Co2": {"Vzz_1e21_V_per_m2": 3.25, "asymmetry": 0.0, "Vzz_axis": "along c", "isotope": "59Co", "quadrupole_coupling_size_MHz": 33.0, "highest_NQR_line_MHz": 7.07}, "Co3": {"Vzz_1e21_V_per_m2": -2.45, "asymmetry": 0.6, "Vzz_axis": "at right angles to c", "isotope": "59Co", "quadrupole_coupling_size_MHz": 24.9, "highest_NQR_line_MHz": 5.13}}}, "ground_state": {"method": "r²SCAN", "program": "dft", "energy_above_hull_meV_per_atom": 92, "magnetic_order": "antiferromagnetic"}, "notes_on_the_results": {"notes": ["By Löwdin's projections, Co1's d orbitals hold 7.93 electrons, and dxy + dx²−y² − (dxz + dyz)/2 − dz² is +0.07, with z along the axis of Vzz; Co2's d orbitals hold 7.87 electrons, and dxy + dx²−y² − (dxz + dyz)/2 − dz² is −0.01, with z along the axis of Vzz; Co3's d orbitals hold 7.88 electrons, and dxy + dx²−y² − (dxz + dyz)/2 − dz² is −0.17, with z along the axis of Vzz. These counts move charge from anions to cations, so they compare only between sites with like neighbours, and to about 0.03 electron. A positive imbalance makes Vzz more positive, but uneven p orbitals, which aren't counted, often outweigh it.", "At Y1 and Y2, a coarser mesh of k-points may change the gradient by up to a quarter, or by 0.04 × 10²¹ V/m² where it is small.", "Where the asymmetry is near 1, Vzz's sign and axis say little."]}, "run_times": {"this_property": ["r²SCAN single point with electric field gradients, 2 runs (42 atoms, spin-polarised): 3.0 min (80 k-points) and 5.5 min (150 k-points) on 16 vCPUs (Intel Xeon).", "r²SCAN single point (42 atoms, 96 k-points, spin-polarised): 1.8 min on 16 vCPUs (AMD EPYC).", "Together these used 2.8 vCPU-hours."]}}